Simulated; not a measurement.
{"formula": "CeRhIn5", "space_group": "P4/mmm", "property": "relaxed structure and ground state", "method": {"name": "r²SCANh", "program": "dft", "in_general": "The crystal is relaxed with density functional theory in a plane-wave PAW code, using r²SCANh, a hybrid of r²SCAN with a tenth of exact exchange, with spin. DFT starts from a learned potential's guess (PET-MAD or PET-OMat) where that lies near the starting structure, and from the starting structure too where the guess goes far. A few collinear magnetic orders are tried wherever a moment survives, and the relaxation keeps the starting symmetry unless such an order lowers it. All this is at 0 K, for perfectly ordered crystals, without zero-point energy, spin–orbit coupling, a Hubbard U or long-range dispersion forces. Here r²SCAN relaxes each crystal first and searches its magnetic orders. r²SCANh then relaxes it again on a coarser k-mesh, and its energy is corrected to the usual mesh by the change that r²SCAN shows between the two. That leaves an error of about 2 meV per atom in an insulator, and up to 20 in a metal. Where both functionals give a crystal no moments and a gap of over 0.15 eV, and r²SCAN shows that the coarser mesh displaces its structure, that is corrected in the same way.", "caveats": ["Elemental Ce has several states of the f electrons in r²SCANh, and we haven't checked that the lowest is found. So a formation energy is less sure than usual."]}, "notes": ["Ce's 4f electrons are in the valence. Functionals often place such levels poorly, and we haven't tested r²SCANh on them.", "Elemental Ce has several states of the f electrons in r²SCANh, and we haven't checked that the lowest is found. So a formation energy is less sure than usual."], "values": {"volume_Å3_per_atom": 23.57, "density_g_per_cm3": 8.22, "formation_energy_eV_per_atom": -0.667, "band_gap_eV": 0.0, "magnetic_order": "antiferromagnetic", "net_spin_moment_μB_per_formula_unit": 0.0, "largest_atomic_spin_moment_μB": 1.01}, "structure": {"cell": {"a": 4.672, "c": 7.56}, "sites": [["Ce", "1a", 0, 0, 0], ["Rh", "1b", 0, 0, 0.5], ["In", "1c", 0.5, 0.5, 0], ["In", "4i", 0, 0.5, 0.3052]], "relaxed_in": "r²SCANh", "starting_structure": "a calculated one from the Materials Project", "before_relaxation": {"space_group": "P4/mmm", "cell": {"a": 4.696, "c": 7.536}, "sites": [["Ce", "1a", 0, 0, 0], ["Rh", "1b", 0, 0, 0.5], ["In", "1c", 0.5, 0.5, 0], ["In", "4i", 0, 0.5, 0.3048]]}}, "notes_on_the_results": {"notes": ["Relaxed CeRhIn₅: space group P4/mmm, 7 atoms in the primitive cell, 23.57 Å³ per atom, 8.22 g/cm³", "Neighbours: Ce has 12 In (8 at 3.28 and 4 at 3.30 Å). Rh has 8 In at 2.76 Å [cube]. In1 has 8 In at 3.28 Å and 4 Ce at 3.30 Å [cuboctahedron]. In2 has 2 Rh at 2.76 Å, 7 In (1 at 2.94, 2 at 3.28 and 4 at 3.30 Å) and 2 Ce at 3.28 Å. The shortest Ce–Rh distance is 3.78 Å.", "Formation energy: −0.667 eV per atom, from double hcp Ce (space group P6_3/mmc, ferrimagnetic in the lowest state that our search found in r²SCANh; r²SCANh puts this form 228 meV per atom lower than fcc Ce), fcc Rh (space group Fm-3m) and tetragonal In (space group I4/mmm).", "Magnetism: undecided, since r²SCANh can't rank its best parallel and opposed orders. The results here are for the one that is antiferromagnetic, with no net moment. Spins are opposed in all of the Ce–Ce pairs at 4.67 Å and in none at 6.61 Å. The spins form alternating (111) layers, 3.0 Å apart. The moments within atomic spheres, whose radii are about 0.4 of each atom's shortest bond and so grow with it, are Ce ±1.01 μB. r²SCAN searched the magnetic orders from seven collinear starts, and its best with opposed spins was then relaxed in r²SCANh, as were parallel spins. In r²SCANh it lies 7.8 meV per Ce below them, give or take 350 on these k-meshes, which is too little to rank them. The order that can't be ranked against this one has a net moment. In r²SCAN itself, the best order with opposed spins lies 11.6 meV per Ce below parallel spins.", "r²SCANh began from r²SCAN's result, and ran on a coarser k-mesh. r²SCAN doesn't end in one state on that mesh and on the usual one, so it can't correct the energy for that mesh, which may leave it off by up to 50 meV per atom.", "r²SCAN had relaxed the crystal to 23.62 Å³ per atom.", "Band gap (r²SCANh): none, so it is a metal."]}, "run_times": {"this_calculation": ["r²SCAN single point, 12 runs: from 24 s (7 atoms, 192 k-points, light settings) to 13 min (14 atoms, 128 k-points, spin-polarised, light settings) on 4 vCPUs, summing to 58 min.", "r²SCAN single point, 3 runs (14 atoms, spin-polarised): from 56 s to 3.0 min (both of those: 256 k-points) on 16 vCPUs, summing to 5.0 min.", "r²SCAN relaxation (7 atoms, 256 k-points, spin-polarised, 5 steps): 2.0 min on 16 vCPUs (AMD EPYC).", "r²SCANh single point, with its SCF unconverged (14 atoms, 32 k-points, spin-polarised): 2.2 min on 16 vCPUs (Intel Xeon).", "r²SCANh single point, 4 runs (spin-polarised): from 2.0 min to 15 min (both of those: 7 atoms, 64 k-points) on 16 vCPUs, summing to 27 min.", "PBEsol+U single point, 4 runs (spin-polarised): from 10 s (7 atoms, 18 k-points) to 23 s (14 atoms, 9 k-points) on 4 vCPUs (Intel Xeon), summing to 60 s.", "PBEsol+U search for the lowest filling of the orbitals, 2 runs (spin-polarised, light settings): 15 s (7 atoms, 18 k-points) and 28 s (14 atoms, 9 k-points) on 4 vCPUs (Intel Xeon).", "r²SCANh relaxation, 2 runs (spin-polarised, 4 steps): 2.7 min (7 atoms, 64 k-points) and 20 min (14 atoms, 32 k-points) on 16 vCPUs.", "r²SCANh relaxation, with its SCF unconverged (7 atoms, 64 k-points, spin-polarised): 34 s on 16 vCPUs (AMD EPYC).", "Together these used 20 vCPU-hours."]}}